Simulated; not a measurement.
{"formula": "NiS", "space_group": "R3m", "property": "relaxed structure and ground state", "method": {"name": "revPBE", "program": "dft", "in_general": "The crystal is relaxed with density functional theory in a plane-wave PAW code, using revPBE, a GGA functional, with spin. DFT starts from a learned potential's guess (PET-MAD or PET-OMat) where that lies near the starting structure, and from the starting structure too where the guess goes far. A few collinear magnetic orders are tried wherever a moment survives, and the relaxation keeps the starting symmetry unless such an order lowers it. All this is at 0 K, for perfectly ordered crystals, without zero-point energy, spin–orbit coupling, a Hubbard U or long-range dispersion forces."}, "values": {"volume_Å3_per_atom": 14.17, "density_g_per_cm3": 5.32, "formation_energy_eV_per_atom": -0.285, "band_gap_eV": 0.0, "magnetic_order": "none"}, "structure": {"cell": {"a": 9.646, "c": 3.164}, "sites": [["Ni", "9b", 0.088, 0.912, 0], ["S", "9b", 0.2214, 0.7786, 0.1413]], "relaxed_in": "revPBE", "starting_structure": "a measured one from the Crystallography Open Database", "before_relaxation": {"space_group": "R3m", "cell": {"a": 9.607, "c": 3.143}, "sites": [["Ni", "9b", 0.0877, 0.9123, 0], ["S", "9b", 0.2211, 0.7789, 0.1421]]}}, "measured": ["Measured at an unlisted temperature: a = 9.607 Å and c = 3.143 Å (Grice and Ferguson, The Canadian Mineralogist 12, 248, 1974; COD 9004078). The relaxed volume is 1.5% larger. In the measured cell, the relaxed fractional coordinates put every atom within 0.01 Å of its measured place."], "notes_on_the_results": {"notes": ["Relaxed NiS: space group R3m, 6 atoms in the primitive cell, 14.17 Å³ per atom, 5.32 g/cm³", "Neighbours: Ni has 5 S (3 at 2.27 and 2 at 2.38 Å) and 2 Ni at 2.55 Å. S has 5 Ni (3 at 2.27 and 2 at 2.38 Å).", "Formation energy: −0.285 eV per atom, from ferromagnetic fcc Ni (space group Fm-3m) and orthorhombic S₈ (space group Fddd).", "Magnetism: no moments. No lower state came from starting with parallel or opposed spins.", "Band gap (revPBE): none, so it is a metal. The density of states at the Fermi level, averaged over about 0.1 eV, is 0.53 per eV per atom."]}, "run_times": {"this_calculation": ["revPBE single point, 11 runs: from 5 s (6 atoms, 128 k-points, spin-polarised) to 19 s (12 atoms, 216 k-points, spin-polarised, light settings) on 4 vCPUs (AMD EPYC), summing to 2.0 min.", "revPBE relaxation (6 atoms, 540 k-points, 6 steps): 10 s on 4 vCPUs (AMD EPYC).", "revPBE single point with band energies (6 atoms, 512 k-points, bands at 306 k-points): 15 s on 4 vCPUs (AMD EPYC).", "Together these used 9.5 vCPU-minutes."]}}